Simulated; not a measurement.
{"formula": "YFeO3", "space_group": "Pnma", "property": "each d shell's own U and V, and the gap and moments with them", "method": {"name": "linear response for U and V in r²SCAN, starting from the crystal as relaxed in r²SCAN+U (U = 2.5 eV on Fe)", "program": "dft", "settings": {"element": "Fe"}, "run_in": "r²SCAN+U+V", "as_run": ["The DFT code calculated U and V by linear response in r²SCAN, from small finite shifts of the levels, in the ground state's magnetic order and with no atom moved, and repeated that until they were self-consistent."], "by_quantity": ["band gap, spin moment of Fe: r²SCAN with its own U and V"], "in_general": "U, the repulsion within a d shell, and V, that with the ligands' p shells, come from their occupations' response to shifted levels, self-consistently in r²SCAN, on the ground state's structure and magnetic order. A U belongs to its functional and orbitals, here the 2+ ions'. Gaps missed measured ones by 0.4 eV on average in chlorides, bromides and chalcogenides, and 1 in oxides. MnF₂'s is over 3 eV too narrow. The DFT code calculates the states, their responses and each U and V. Our own scripts take means, gaps and orbitals' shares from its outputs, and the middle of any V that it gives only as a range.", "caveats": ["U and V are calculated, but the orbitals on which they act were chosen here partly for giving gaps nearer to some measured ones, perhaps including this crystal's."]}, "notes": ["The DFT code calculated U and V by linear response in r²SCAN, from small finite shifts of the levels, in the ground state's magnetic order and with no atom moved, and repeated that until they were self-consistent."], "values": {"mean_U_by_linear_response_in_r²SCAN_in_eV": 5.47, "mean_V_to_the_ligands_by_linear_response_in_r²SCAN_in_eV": 1.02, "band_gap_by_r²SCAN+U+V_in_eV": 4.04, "band_gap_by_r²SCAN+U_with_its_own_U_and_no_V_in_eV": 3.78, "largest_moment_of_an_atom_by_r²SCAN+U+V_in_μB": 4.0}, "structure": {"cell": {"a": 5.601, "b": 7.629, "c": 5.285}, "sites": [["Y", "4c", 0.0687, 0.25, 0.4811], ["Fe", "4a", 0, 0, 0], ["O", "4c", 0.459, 0.25, 0.6127], ["O", "8d", 0.1958, 0.558, 0.6929]], "relaxed_in": "r²SCAN+U (U = 2.5 eV on Fe)", "starting_structure": "a measured one from the Crystallography Open Database"}, "notes_on_the_results": {"notes": ["U: Fe 5.47 and Y 2.65 eV. V: Fe–O 1.02 eV at 2.01 to 2.03 Å; Y–O 0.85 eV at 2.23 Å and 0.49 eV at 2.70 Å, with 0.63 to 0.79 eV at lengths between. The Y–O bonds of 3.20 Å take the V of those of 2.23 Å, here and in the mean, since they join the same two atoms of the cell.", "Raising the d levels of one Fe atom drives electrons out of its shell at 0.159 per eV with the potential held, and at 0.0889 once the other electrons have responded. U is roughly the difference of those two rates' reciprocals.", "Occupations of the natural d orbitals, out of 1: Fe, 5.70 electrons, majority 1.00 × 5 and minority 0.25 × 2, 0.07 × 3; Y, 1.22 electrons, 0.16, 0.15, 0.11 × 2, 0.09 of each spin.", "Band gap: U and V give 4.04 eV, the same U alone gives 3.78 eV, and plain r²SCAN gives 1.69 eV.", "Moments within atomic spheres, with U and V, with the same U alone and with neither, in turn: Fe 4.00, 4.05 and 3.81 μB.", "Within 0.3 eV of the k-mesh's band edges, the valence band is 84% O p and 11% Fe d, and the conduction band 88% Fe d, 6% O p and 3% Y d. Here d is counted on the 2+ ions' orbitals. So large a U sinks the filled d levels too far: the top came out mostly O p even in oxides whose real top is a 3d shell's, such as LiCoO₂, so this can't show whether the real top is d or p."]}, "run_times": {"this_calculation": ["r²SCAN+U+V self-consistent Hubbard parameters by finite-difference linear response in the cell and a supercell, with ground states and bands, unfinished (160 atoms, 2 k-points, spin-polarised): 2.2 h on 60 vCPUs (Intel Xeon).", "r²SCAN+U+V self-consistent Hubbard parameters by finite-difference linear response in the cell and a supercell, with ground states and bands (160 atoms, 2 k-points, spin-polarised): 3.1 h on 60 vCPUs (Intel Xeon).", "Together these used 319 vCPU-hours."]}}